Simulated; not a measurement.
{"formula": "KH3PO3F", "space_group": "P2_1/c", "property": "elastic stiffness", "method": {"name": "r²SCAN, from the stresses under strains of about 1% with the atoms relaxed, at 0 K", "program": "dft", "known_error": "In our tests of r²SCAN on semiconductors and insulators without moments, the bulk modulus was typically 6% from the measured one (167 crystals), and the shear modulus 4%, mostly too high (57)."}, "notes": ["The constants are the independent ones, in Voigt's notation, with x along a and y in the plane of a and b.", "The first three moduli are a polycrystal's, as Hill's means of Reuss's and Voigt's bounds, and they give the sound speeds and the Debye temperature. The hydrostatic bulk modulus is a single crystal's, in the limit of zero pressure. The minimum conductivity is Cahill's estimate of what vibrations alone would carry in the same solid fully disordered, at high temperature, and isn't the crystal's.", "An elastically stable crystal can still have unstable vibrations.", "The remaining notes are on the crystal's structure and ground state.", "The gap in r²SCAN is typically 20 to 30% too narrow, by our tests."], "structure": {"cell": {"a": 6.489, "b": 10.817, "c": 7.768, "beta": 125.33}, "sites": [["K", "4e", 0.059, 0.1833, 0.4492], ["H", "4e", 0.2781, 0.0343, 0.8741], ["H", "4e", 0.2844, 0.5586, 0.7334], ["H", "4e", 0.418, 0.7197, 0.0548], ["P", "4e", 0.3968, 0.0425, 0.2062], ["O", "4e", 0.2241, 0.0713, 0.9623], ["O", "4e", 0.337, 0.5095, 0.2177], ["O", "4e", 0.3709, 0.1526, 0.3142], ["F", "4e", 0.255, 0.7303, 0.4569]], "relaxed_in": "r²SCAN", "starting_structure": "a measured one from the Crystallography Open Database"}, "values": {"bulk_modulus_GPa": 15.6, "shear_modulus_GPa": 8.0, "young_modulus_GPa": 20.4, "poisson_ratio": 0.28, "elastically_stable": true, "elastic_constants_GPa": {"C11": 33.7, "C12": 8.8, "C13": 12.8, "C22": 19.3, "C23": 13.7, "C33": 21.7, "C44": 11.7, "C55": 10.5, "C66": 9.0, "C15": 1.3, "C25": 1.8, "C35": 2.7, "C46": 0.6}, "density_g_per_cm3": 2.09, "hydrostatic_bulk_modulus_GPa": 15.1, "bulk_modulus_bounds_GPa": [15.1, 16.1], "shear_modulus_bounds_GPa": [7.1, 8.9], "universal_anisotropy_index": 1.3, "bulk_over_shear_modulus": 1.96, "young_moduli_along_x_y_z_GPa": [26.1, 10.6, 10.4], "linear_compressibilities_along_x_y_z_per_TPa": [14.6, 33.7, 17.7], "longitudinal_sound_speed_km_per_s": 3.54, "transverse_sound_speed_km_per_s": 1.95, "mean_sound_speed_km_per_s": 2.17, "debye_temperature_K": 280, "minimum_lattice_thermal_conductivity_W_per_m_K": 0.78}, "ground_state": {"method": "r²SCAN", "program": "dft", "energy_above_hull_meV_per_atom": 14, "magnetic_order": "none"}, "run_times": {"this_property": ["r²SCAN relaxation in a fixed cell for the elastic constants, 9 runs (36 atoms, 48 k-points): from 16 s (5 steps) to 40 s (7 steps) on 16 vCPUs, summing to 4.5 min."]}}